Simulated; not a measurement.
{"formula": "Ba3AlSb3", "space_group": "Cmce", "property": "spin–orbit splittings at the band edges", "method": {"name": "r²SCAN with spin–orbit coupling", "program": "dft", "known_error": "In our tests on 11 semiconductors with no atom heavier than tellurium, r²SCAN's split-off energies were typically 5% under the measured ones (in Carrier and Wei, arXiv:cond-mat/0403409), while its gaps are usually too narrow, and its spin splittings have had only one test against measurement (Sakano et al., arXiv:1205.3005)."}, "notes": ["The bands, and so the gap, were made self-consistent with spin–orbit coupling, with no atom moved.", "The crystal has an inversion, which with time reversal keeps every level twofold, so no band's spins are split.", "The remaining notes are on the crystal's structure and ground state.", "Without spin–orbit coupling, a narrow gap in r²SCAN+rVV10 of a compound of Sb, Te, Hg or Tl can be too wide as well as too narrow.", "With spin–orbit coupling a gap in r²SCAN+rVV10 is usually too narrow, so it needn't be nearer the real one than the gap without."], "caution": "The crystal's structure or ground state is in some doubt; see the notes after the results.", "structure": {"cell": {"a": 21.16, "b": 7.212, "c": 14.128}, "sites": [["Ba", "8f", 0, 0.1845, 0.1483], ["Ba", "16g", 0.1744, 0.1941, 0.8707], ["Al", "8d", 0.415, 0, 0], ["Sb", "8f", 0, 0.2049, 0.3989], ["Sb", "16g", 0.1589, 0.1996, 0.6197]], "relaxed_in": "r²SCAN+rVV10", "starting_structure": "a calculated one from the Materials Project"}, "values": {"r²SCAN_gap_without_the_coupling_eV": 0.76, "r²SCAN_gap_with_the_coupling_eV": 0.62, "valence_top_at": "Γ", "conduction_bottom_at": "Γ", "valence_spin_splitting_meV": 0, "valence_spin_splitting_coefficient_α_eV_Å": 0, "conduction_spin_splitting_meV": 0, "conduction_spin_splitting_coefficient_α_eV_Å": 0}, "ground_state": {"method": "r²SCAN+rVV10", "program": "dft", "energy_above_hull_meV_per_atom": 0, "magnetic_order": "none"}, "notes_on_the_results": {"notes": ["Without the coupling, neither edge is a threefold level that lies clear of the other bands, so no split-off energy is given.", "The remaining notes are on the crystal's structure and ground state.", "Learned potentials relaxed some other structures of this formula and put them higher, and DFT didn't calculate them, so one may still be lower.", "The ground state's band edges weren't searched for again with spin–orbit coupling, so its gap with that may be too wide."]}, "run_times": {"this_property": ["r²SCAN single point (28 atoms, 12 k-points): 27 s on 4 vCPUs (AMD EPYC).", "r²SCAN single point (28 atoms, 45 k-points): 19 s on 16 vCPUs (AMD EPYC).", "r²SCAN single point with band energies, 2 runs (28 atoms, 24 k-points): 15 s (bands at 4 k-points) and 40 s (bands at 49 k-points) on 16 vCPUs (AMD EPYC).", "r²SCAN+SOC single point with band energies (28 atoms, 16 k-points, with a search for the band edges over many further k-points): 72 s on 16 vCPUs (AMD EPYC).", "Together these used 41 vCPU-minutes."]}}